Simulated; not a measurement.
{"formula": "ScWMoO6", "space_group": "P-31c", "property": "band gap", "method": {"name": "HSE06, without phonons or spin–orbit coupling", "program": "dft", "known_error": "In our one test on a magnet of a 4d or 5d metal HSE06's gap was about 2 eV wider than the measured one, and in 44 magnetic insulators of 3d metals it missed by 0.7 eV on average."}, "notes": ["HSE06's band edges were sought on its k-mesh, at points where the ground state's bands lie at or near their edges, and where its own levels pointed to a narrower gap. So a place that symmetry doesn't fix is usually taken from those bands, and is only rough.", "Spin–orbit coupling, which is left out, may change this gap.", "An atomic sphere holds only a third to three quarters of a 4d or 5d ion's spin.", "Coordinates of k are in the reciprocal axes of the conventional cell.", "The remaining notes are on the crystal's structure and ground state.", "The gap in r²SCAN+U may be too narrow, but a U on Mo or W can also open a gap in a crystal that is really a metal.", "r²SCAN+U can choose the wrong magnetic order, or give one to a crystal that really has none."], "caution": "Some of these results are doubtful; see the notes after them.", "structure": {"cell": {"a": 5.215, "c": 8.903}, "sites": [["Sc", "2c", "1/3", "2/3", 0.25], ["W", "2d", "2/3", "1/3", 0.25], ["Mo", "2b", 0, 0, 0], ["O", "12i", 0.0261, 0.3575, 0.6319]], "relaxed_in": "r²SCAN+U (U = 3 eV on W and 2.7 eV on Mo)", "starting_structure": "a calculated one from the Alexandria database"}, "values": {"band_gap_eV": 2.12, "gap_type": "indirect", "valence_top_at": "L", "conduction_bottom_at": "near k = (0.21, −0.08, 0.2)", "least_direct_gap_eV": 2.23, "least_direct_gap_at": "near k = (0.31, −0.15, 0.35)", "band_gap_with_spin_orbit_eV": null, "sizes_of_the_largest_moments_within_atomic_spheres_μB": {"Mo": 1.75}}, "ground_state": {"method": "r²SCAN+U", "program": "dft", "energy_above_hull_meV_per_atom": 51, "band_gap_eV": 2.18, "band_gap_with_spin_orbit_eV": 2.03, "magnetic_order": "antiferromagnetic"}, "notes_on_the_results": {"notes": ["HSE06 can hold up moments and open a false gap in a compound of a 4d or 5d metal that is really a metal, as many ruthenates and molybdates are.", "HSE06 with spin–orbit coupling isn't set up here for magnets. The change that the coupling makes in r²SCAN+U would leave a gap of 1.97 eV, but what it does to this partly filled shell there needn't hold in HSE06."]}, "run_times": {"this_property": ["HSE06 single point with band energies (18 atoms, 48 k-points, bands at 4 k-points, spin-polarised): 66 s on 16 vCPUs (AMD EPYC).", "PBEsol+U single point (18 atoms, 18 k-points, spin-polarised): 8 s on 4 vCPUs (AMD EPYC).", "HSE06 single point (18 atoms, 48 k-points, spin-polarised): 30 s on 16 vCPUs (AMD EPYC).", "Together these used 26 vCPU-minutes."]}}